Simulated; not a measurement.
{"title": "NH₃(g) + CH₃* → NH₂* + CH₄(g), at a surface Ga atom on otherwise H-covered GaN(0001), with one Sc atom in the nearest like top site that isn't bonded to the site", "sort": "exchange with a surface group", "process": "epitaxy on GaN from the vapour, or its doping, pretreatment or contamination", "equation": "NH₃(g) + CH₃* → NH₂* + CH₄(g)", "surface": "H-covered GaN(0001), with one Sc atom in the nearest like top site that isn't bonded to the site: the face that ends in Ga. Three top atoms in four bear H, except at the reacting site. The site is two neighbouring top atoms (Ga and Ga), of which the first bears CH₃ and the second H. The step takes place at the first of those two atoms. In the equation, * marks a group on the surface.", "molecules": ["ammonia"], "series": [{"series": "exchange with a surface group, as a guest atom changes (reaction: NH₃(g) + CH₃* → NH₂* + CH₄(g); crystal: GaN; face: (0001); cover of the other sites: H; other atom's group: H; at a surface Ga atom, with one top atom in four uncovered)", "what_changes": "a guest atom", "here": "with one Sc atom in the nearest like top site that isn't bonded to the site"}], "method": {"slab": "The slab has 8 atomic layers, and was built at the bulk's r²SCAN+rVV10 lattice constants. Its lowest two layers are held, as is the underside's ending of H on three dangling bonds in four and BF₃ on the fourth. The top's reconstruction and cover were chosen, and weren't tested against others. For this record DFT relaxed all but the 45 held atoms of the slab's 129 (Ga₄₇ScB₃CH₂₀N₄₈F₉), in a periodic cell of 11.01 by 11.01 Å at 120° (1.05 nm²) that is 27.5 Å high.", "dft": "Plane-wave PAW DFT in our DFT code, with a cutoff of 570 eV (around which the plane waves fade out), a 2×2 mesh of k-points shifted from Γ by 0.5 and 0.5 of a step, Gaussian smearing of 0.02 eV and a dipole correction. Each gas is one molecule in a box, at the same cutoff. Structures were converged on r²SCAN+rVV10's own forces, to 0.03 eV/Å unless a doubt says otherwise, by our optimiser, in which a learned potential only chooses the next point. Each energy is then a single point with a search for lower electronic states, magnetic ones included. The values in HSE06-D3(BJ), rev-vdW-DF2, RPBE and ωB97M-V are such single points on r²SCAN+rVV10's structures, and not those methods' own minima or saddles. RPBE has no dispersion term, so can put a state that dispersion binds, as it does a large adsorbed molecule, far too high.", "search": "Paths were searched with the potential PET-MAD (PET-MAD-S 1.6, learned from r²SCAN without spin), with D3(BJ) added. From 1 choice of reacting atoms it relaxed 96 poses with the bonds half made, tried to climb from 2 of them to saddles, and drove the bonds from 10 other starts, and found 12 paths, repeats included. 2 of the lowest paths were then tried in DFT. The record gives one that runs downhill from the gas if there is one, and otherwise the lowest, preferring those without side reactions. Each saddle has a negative curvature in DFT, and was followed down on both sides. A lower path, or another reaction altogether, may exist. Any barrier between the gas and the path's start wasn't searched for in DFT.", "zero_point_terms": "They are harmonic, from the vibrations of 12 atoms at and around the reacting bonds, with all the others held. Each is for r²SCAN+rVV10's own states, and needn't suit a method whose value is between others.", "warnings": "The optimiser's points go through the program's interface for dynamics, which can warn of a trajectory's energy whenever the search jumps to an unrelated structure. A real change of electronic state at a given structure shows against its single point, and is then listed as a doubt."}, "known_errors": ["This sort of step hasn't been checked against measurements. Where 17 of our saddles' energies from the gas were set against experiments, mostly for small molecules on silicon and metals, r²SCAN+rVV10 was off by 0.38 eV on average (70% of their mean size), and too low in 16. On the same structures the error was 0.30 eV (55%) in rev-vdW-DF2, 0.28 eV (51%) in RPBE.", "In 94 random steps of this kind, a second search with two to four times the tries found a path more than 0.1 eV lower, or one with no barrier, in 6, where barriers averaged 1.0 eV. Six slower ones hadn't ended, and neither search can find a mechanism that wasn't among its routes.", "On our structures, mostly of non-metals, VASP's single points repeated 133 of r²SCAN+rVV10's barriers to 0.008 eV on average (1% of their mean size), and 159 reaction energies to 0.012 eV (1%). A finer k-mesh moved such values by under 0.01 eV on average (under 1%), and by 0.17 eV at most.", "Energies are electronic ones, extrapolated to no smearing, with no zero-point, thermal or entropy terms and no spin–orbit coupling. They hold for this slab and coverage, and the slab's size wasn't varied for this case."], "doubts": ["Some of these results are doubtful; see the notes after them."], "reacting_bonds": {"site_and_mechanism": "the molecule's H atom bonds to the surface group's C atom, and the rest of the molecule stays on the surface", "bonds_to_form": ["H131–C126"], "bonds_to_break": ["N130–H131", "Ga6–C126"], "pairs_that_the_search_drew_together": ["N130–Ga6"]}, "outcome": "One saddle was found on the path.", "values": [{"quantity": "barrier", "definition": "The energy of the saddle less that of the adsorbed complex. The path itself starts 0.13 eV above the latter, and no barrier between those two was calculated.", "eV": {"r²SCAN+rVV10": 1.62, "HSE06-D3(BJ)": 1.69, "rev-vdW-DF2": 1.58, "RPBE": 1.62, "ωB97M-V": 1.76}, "agreement": "The slab's 4 methods with dispersion span 0.18 eV, or 11% of r²SCAN+rVV10's value.", "zero_point_term_to_add_eV": {"r²SCAN+rVV10": -0.16}}, {"quantity": "saddle's energy from the gas", "definition": "The energy of the saddle less that of the reactants apart. It's negative where the saddle lies below the gas's level.", "eV": null}, {"quantity": "reverse barrier", "definition": "The energy of the saddle less that of the path's end.", "eV": {"r²SCAN+rVV10": 0.21, "HSE06-D3(BJ)": 0.24, "rev-vdW-DF2": 0.23, "RPBE": 0.34, "ωB97M-V": 0.36}, "agreement": "The slab's 4 methods with dispersion span 0.15 eV, or 71% of r²SCAN+rVV10's value.", "zero_point_term_to_add_eV": {"r²SCAN+rVV10": -0.07}}, {"quantity": "adsorption energy", "definition": "The energy of the adsorbed complex less that of the reactants apart. It's negative where the gas binds. The value includes a change of the surface's own, in which Ga5–H119 parted. Only places near the reacting sites were searched.", "eV": null}, {"quantity": "reaction energy"}, {"quantity": "reaction energy to the lowest product found"}, {"quantity": "reaction energy before anything leaves"}, {"quantity": "desorption energy of what leaves", "definition": "The energy of the products apart less that of the path's end. It includes the surface's relaxation afterwards, and no barrier to it was searched for.", "eV": {"r²SCAN+rVV10": -0.12, "HSE06-D3(BJ)": -0.09, "rev-vdW-DF2": -0.23, "RPBE": -0.67, "ωB97M-V": -0.09}, "agreement": "The slab's 4 methods with dispersion agree on the sign, and span 0.14 eV, or 117% of r²SCAN+rVV10's value. RPBE, without dispersion, has the same sign as r²SCAN+rVV10.", "zero_point_term_to_add_eV": {"r²SCAN+rVV10": 0.0}}], "rate_constants": {"about": "log₁₀ of rates in s⁻¹ over one saddle at one site, by harmonic transition-state theory. Each takes its method's energies, and r²SCAN+rVV10's quantum vibrations of the atoms that the zero-point terms cover, with those under 50 cm⁻¹ raised to that. The spread is that of the methods with dispersion. It isn't the whole error, since tunnelling, other paths, anharmonic motion and the other atoms' entropy are left out. None is given where a barrier is too low for the theory, or from a molecule that the method binds by under 3kT. They haven't been checked against measurements, and aren't rates of growth or etching.", "tables": [{"of": "From the adsorbed complex over the saddle. The molecule can desorb instead, so this doesn't rank gases by how readily they react.", "rates": [{"celsius": 700, "log10_per_second": {"r²SCAN+rVV10": 5.4, "HSE06-D3(BJ)": 5.0, "rev-vdW-DF2": 5.6, "RPBE": null, "ωB97M-V": 4.6}, "spread_in_decades": 1.0}, {"celsius": 900, "log10_per_second": {"r²SCAN+rVV10": 6.7, "HSE06-D3(BJ)": 6.4, "rev-vdW-DF2": 6.9, "RPBE": null, "ωB97M-V": 6.1}, "spread_in_decades": 0.8}, {"celsius": 1100, "log10_per_second": {"r²SCAN+rVV10": 7.7, "HSE06-D3(BJ)": 7.4, "rev-vdW-DF2": 7.8, "RPBE": null, "ωB97M-V": 7.1}, "spread_in_decades": 0.7}]}]}, "states": {"about": "All of these are r²SCAN+rVV10's, unless a key names another method. An atom's number is its place in the cell, and a bonded neighbour is any atom within about 1.3 times the sum of the covalent radii, which at a saddle can be a mere contact. Energies count from the surface before the step, with any arriving gas far away. An imaginary wavenumber is from DFT's curvature along a direction that the optimiser's model gave, so its size is a lower limit. Stiff vibrations are the harmonic ones above 1300 cm⁻¹, of the atoms around the reacting bonds alone. A slab's gap and edges are those of the whole thin slab at its k-points, surface states and underside included, so they aren't the material's own. Those points omit Γ, so they can overstate even the slab's gap, and serve only to compare states. Where a molecule has no bound empty level, its LUMO is a state of its box. The dipole is the whole cell's, and is positive where its positive end is on top.", "in_order": [{"state": "the surface before the step", "is": "a minimum", "lengths_Å": {"Ga6–C126": 1.98}, "stiff_vibrations_per_cm": [1417, 1449, 2972, 3066, 3115], "bonded_neighbours_Å": {"Ga6": "N17 1.94, N20 1.98, N16 2.00, C126 1.98", "C126": "H127 1.09, H128 1.09, H129 1.10, Ga6 1.98"}, "bader_charges_e": {"Ga6": 1.55, "C126": -0.41}, "gap_eV": {"r²SCAN+rVV10": 3.26, "HSE06-D3(BJ)": 4.14}, "band_edges_from_the_vacuum_eV": {"r²SCAN+rVV10": {"highest_filled": -6.61, "lowest_empty": -3.36}, "HSE06-D3(BJ)": {"highest_filled": -7.13, "lowest_empty": -3.0}}, "dipole_e_Å": 0.98}, {"state": "the arriving gas", "is": "a molecule of NH₃", "lengths_Å": {"N130–H131": 1.01}, "stiff_vibrations_per_cm": [1670, 1670, 3475, 3593, 3595], "bonded_neighbours_Å": {"N130": "H133 1.01, H131 1.01, H132 1.01", "H131": "N130 1.01"}, "bader_charges_e": {"N130": -1.05, "H131": 0.35}, "homo_lumo_gap_eV": {"r²SCAN+rVV10": 6.24, "HSE06-D3(BJ)": 6.76}}, {"state": "the adsorbed complex", "is": "a minimum off the path, the lowest that was found with the gas whole, which may lie at another site", "energy_eV": -1.06, "lengths_Å": {"N130–H131": 1.04, "N130–Ga1": 2.03, "H131–Ga1": 2.54}, "bonded_neighbours_Å": {"Ga1": "N13 1.91, N16 1.92, N23 1.93, N130 2.03", "N130": "H133 1.02, H132 1.02, H131 1.04, Ga1 2.03", "H131": "N130 1.04"}, "bader_charges_e": {"Ga1": 1.67, "N130": -1.2, "H131": 0.45, "sum over the atoms from the gas": 0.11}, "gap_eV": {"r²SCAN+rVV10": 3.25, "HSE06-D3(BJ)": 4.16}, "dipole_e_Å": 1.02, "other_bonds_since_the_reactants": "Ga1–N130 and Sc4–H119 formed, and Ga5–H119 parted"}, {"state": "the path's start", "is": "a minimum", "energy_eV": -0.93, "lengths_Å": {"H131–C126": 2.96, "N130–H131": 1.02, "Ga6–C126": 1.97, "N130–Ga6": 3.7}, "other_bonds_since_the_reactants": "Sc4–H119 and Ga10–N130 formed, and Ga5–H119 parted"}, {"state": "the saddle", "is": "a saddle", "energy_eV": 0.55, "lengths_Å": {"H131–C126": 1.27, "N130–H131": 1.55, "Ga6–C126": 2.21, "N130–Ga6": 3.29}, "angles_deg": {"N130–H131–C126": 163, "Ga6–C126–H131": 72}, "imaginary_wavenumber_per_cm": 844, "bonded_neighbours_Å": {"Ga6": "N17 1.91, N20 1.92, N16 1.94, C126 2.21", "C126": "H129 1.09, H127 1.09, H128 1.10, H131 1.27, Ga6 2.21", "N130": "H133 1.02, H132 1.02, Ga10 1.90", "H131": "C126 1.27"}, "bader_charges_e": {"Ga6": 1.64, "C126": -0.48, "N130": -1.26, "H131": 0.34}, "gap_eV": {"r²SCAN+rVV10": 2.87, "HSE06-D3(BJ)": 3.78}, "dipole_e_Å": 0.92, "other_bonds_since_the_reactants": "Sc4–H119 and Ga10–N130 formed, and Ga5–H119 parted"}, {"state": "the path's end", "is": "a minimum", "energy_eV": 0.34, "lengths_Å": {"H131–C126": 1.11, "N130–H131": 2.22, "Ga6–C126": 2.58, "N130–Ga6": 3.61}, "bonded_neighbours_Å": {"Ga6": "N17 1.88, N20 1.89, N16 1.91", "C126": "H129 1.09, H127 1.09, H128 1.09, H131 1.11", "N130": "H133 1.01, H132 1.01, Ga10 1.86", "H131": "C126 1.11"}, "bader_charges_e": {"Ga6": 1.64, "C126": -0.16, "N130": -1.3, "H131": 0.06}, "gap_eV": {"r²SCAN+rVV10": 2.65, "HSE06-D3(BJ)": 3.63}, "dipole_e_Å": 0.78, "other_bonds_since_the_reactants": "Sc4–H119 and Ga10–N130 formed, and Ga5–H119 parted"}, {"state": "the surface after the step", "is": "a minimum", "lengths_Å": {"N130–Ga6": 2.06}, "stiff_vibrations_per_cm": [1546, 3435, 3526], "bonded_neighbours_Å": {"Ga6": "N17 1.92, N20 1.93, N16 1.98, N130 2.06", "N130": "H133 1.02, H132 1.02, Ga6 2.06, Ga10 2.08"}, "bader_charges_e": {"Ga6": 1.66, "N130": -1.3}, "gap_eV": {"r²SCAN+rVV10": 2.85, "HSE06-D3(BJ)": 3.75}, "band_edges_from_the_vacuum_eV": {"r²SCAN+rVV10": {"highest_filled": -6.5, "lowest_empty": -3.65}, "HSE06-D3(BJ)": {"highest_filled": -7.02, "lowest_empty": -3.27}}, "dipole_e_Å": 0.79, "other_bonds_since_the_reactants": "Sc4–H119 and Ga10–N130 formed, and Ga5–H119 parted"}, {"state": "the leaving gas", "is": "a molecule of CH₄", "lengths_Å": {"H131–C126": 1.09}, "bonded_neighbours_Å": {"C126": "H131 1.09, H127 1.09, H129 1.09, H128 1.09", "H131": "C126 1.09"}, "bader_charges_e": {"C126": 0.02, "H131": -0.01}, "homo_lumo_gap_eV": {"r²SCAN+rVV10": 9.74, "HSE06-D3(BJ)": 10.18}}]}, "structures": {"about": "Positions in Å of the reacting groups and the atoms that hold them, with the vacuum along +z. The slab is periodic in its plane, so two bonded atoms may be printed a cell apart. The minima and saddles are r²SCAN+rVV10's.", "the path's start": "Ga6 3.62 3.19 16.53; Ga10 3.67 6.35 16.29; N16 4.53 1.60 15.78; N17 1.81 3.18 15.77; N20 4.59 4.75 15.77; C126 3.68 3.07 18.50; H127 2.88 3.65 18.96; H128 3.53 2.03 18.80; H129 4.64 3.38 18.91; N130 3.67 6.42 18.33; H131 4.46 5.91 18.71; H132 3.72 7.39 18.64; H133 2.81 6.01 18.71", "the saddle": "Ga6 3.62 3.24 16.36; Ga10 3.66 6.35 16.40; N16 4.52 1.61 15.81; N17 1.80 3.18 15.77; N20 4.61 4.76 15.74; C126 3.62 3.17 18.57; H127 3.01 3.44 19.43; H128 3.13 2.23 18.27; H129 4.64 2.93 18.90; N130 3.63 5.94 18.25; H131 3.58 4.39 18.22; H132 4.46 6.23 18.76; H133 2.83 6.32 18.75", "the path's end": "Ga6 3.63 3.22 16.21; Ga10 3.65 6.38 16.47; N16 4.54 1.60 15.81; N17 1.80 3.18 15.77; N20 4.60 4.77 15.76; C126 3.68 2.92 18.77; H127 3.27 3.11 19.76; H128 3.01 2.18 18.33; H129 4.70 2.55 18.86; N130 3.60 6.16 18.31; H131 3.65 3.94 18.33; H132 4.44 6.45 18.80; H133 2.81 6.61 18.76"}, "notes_on_the_results": {"doubts": ["As relaxed, the surface differs from the surface as it was built and described: it has gained 1 Ga–H bond and has lost 1 Sc–H bond.", "As the surface before the step was relaxed, Ga5–H119 formed, and Sc4–H119 parted, so it may differ from its description.", "The products apart lie below the path's end, so the surface or the molecule has rearranged, and the desorption energy is no plain binding energy.", "In the adsorbed complex, from which the barrier counts, the gas is bonded to Ga1 and not to the reacting site. By the saddle that hold has given way to Ga10–N130, and the value includes that change."]}, "run_times": ["relaxations with the learned potential PET-MAD and D3(BJ) (129 atoms): 37 s on 8 vCPUs (AMD EPYC).", "search for the step's paths with the learned potential PET-MAD and D3(BJ), 2 runs (133 atoms): 1,037 to 1,183 s each on 16 vCPUs (AMD EPYC).", "r²SCAN+rVV10 relaxation in our DFT code, with the learned potential PET-MAD choosing the steps, 10 runs (128 to 133 atoms): 74 to 822 s each on 16 vCPUs (AMD EPYC, AMD EPYC 9755, Intel Xeon).", "r²SCAN+rVV10 single point in our DFT code, with a search for lower electronic states, 13 runs (128 to 133 atoms): 165 to 632 s each on 16 vCPUs (AMD EPYC, Intel Xeon).", "r²SCAN+rVV10 relaxation of a molecule in our DFT code, with the learned potential PET-MAD choosing the steps, 2 runs (4 to 5 atoms): 22 to 34 s each on 8 vCPUs (AMD EPYC, Intel Xeon).", "r²SCAN+rVV10 single point of a molecule in our DFT code, with a search for lower electronic states, 2 runs (4 to 5 atoms): 16 to 44 s each on 8 vCPUs (AMD EPYC, Intel Xeon).", "r²SCAN+rVV10 search for saddles and their ends in our DFT code, with the learned potential PET-MAD choosing the steps (133 atoms): 1,370 s on 16 vCPUs (Intel Xeon).", "search for the lowest product with the learned potential PET-MAD and D3(BJ), 2 runs (133 atoms): 174 to 250 s each on 16 vCPUs (AMD EPYC, Intel Xeon).", "rev-vdW-DF2 single point in our DFT code, with a search for lower electronic states, 2 runs (128 to 129 atoms): 142 to 149 s each on 16 vCPUs (AMD EPYC).", "RPBE single point in our DFT code, with a search for lower electronic states, 2 runs (128 to 129 atoms): 90 to 230 s each on 16 vCPUs (AMD EPYC, Intel Xeon).", "HSE06-D3(BJ) single point in our DFT code, with a search for lower electronic states (128 atoms): 29 s on one H100.", "ωB97M-V single point in our DFT code, with a search for lower electronic states (128 atoms): 68 s on one H100.", "rev-vdW-DF2 single point of a molecule in our DFT code, with a search for lower electronic states, 2 runs (4 to 5 atoms): 11 to 42 s each on 8 vCPUs (AMD EPYC, Intel Xeon).", "RPBE single point of a molecule in our DFT code, with a search for lower electronic states, 2 runs (4 to 5 atoms): 7 s each on 8 vCPUs (AMD EPYC).", "HSE06-D3(BJ) single point of a molecule in our DFT code, with a search for lower electronic states, 2 runs (4 to 5 atoms): 12 to 13 s each on 8 vCPUs (AMD EPYC).", "ωB97M-V single point of a molecule in our DFT code, with a search for lower electronic states, 2 runs (4 to 5 atoms): 30 to 112 s each on 8 vCPUs (AMD EPYC, Intel Xeon).", "HSE06-D3(BJ) single point in our DFT code, with a search for lower electronic states (129 atoms): 1,904 s on 16 vCPUs (Intel Xeon).", "a run of our DFT code that needed more memory, 2 runs (128 to 129 atoms): 1,202 to 1,277 s each on 16 vCPUs (AMD EPYC).", "ωB97M-V single point in our DFT code, with a search for lower electronic states (129 atoms): 3,759 s on 32 vCPUs (Intel Xeon).", "rev-vdW-DF2 single points on 4 structures in our DFT code, with a search for lower electronic states (133 atoms): 1,131 s on 16 vCPUs (AMD EPYC 9755).", "RPBE single points on 4 structures in our DFT code, with a search for lower electronic states (133 atoms): 538 s on 16 vCPUs (Intel Xeon).", "HSE06-D3(BJ) single points on 4 structures in our DFT code, with a search for lower electronic states (133 atoms): 3,792 s on 16 vCPUs (AMD EPYC).", "ωB97M-V single points on 4 structures in our DFT code, with a search for lower electronic states (133 atoms): 7,035 s on 32 vCPUs (AMD EPYC).", "r²SCAN+rVV10 force constants by finite differences in our DFT code, 5 runs (128 to 133 atoms): 1,809 to 3,491 s each on 16 vCPUs (Intel Xeon).", "r²SCAN+rVV10 force constants by finite differences in our DFT code, 2 runs (4 to 5 atoms): 49 to 202 s each on 8 vCPUs (AMD EPYC, Intel Xeon)."]}